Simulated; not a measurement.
{"film": "amorphous InGaZnO₄", "defect": "an oxygen vacancy", "method": "Plane-wave PAW DFT in VASP 6.6.1, with the potentials In_d, Ga_d_GW, Zn, O and H, at 450 eV, in a periodic amorphous cell of about 72 metal atoms, made self-consistent at the one k-point (¼, ¼, ¼). Each run begins with a rough one in PBEsol, which in a charged cell gives a BRMIX warning, as it starts from neutral atoms. Every run is a single point at a structure that r²SCAN relaxed in our DFT code, in a cell that a learned potential had quenched. A defect's structure is a minimum from a search about one site. It needn't be the lowest there, nor its charge the stable one. The cell has one defect for about 100 O, and a uniform background cancels any charge. Its O are matched to the perfect film's by the least movement, which also names any vacant site, and a distance from the defect is from the nearest of that site and its H. r²SCAN and LAK are meta-GGAs, and HSE06 is a screened hybrid. A shift is a core electron's binding energy, as XPS sees it, less its element's mean in the perfect cell. An initial-state shift has no hole, and is that of the depth of r²SCAN's 1s level, for the metals too. A shift with the hole comes from the cost in total energy of taking an electron from one atom's O 1s, In 3d, Ga 2p or Zn 2p shell and out of the cell, while the valence electrons relax, without spin, and the atoms and the other core electrons are held. That cost less the 1s level's depth is set against its mean over eight O, or two atoms of that metal, drawn at random from the perfect cell, and the difference is added to the initial-state shift. A defect's cell is aligned with the perfect one on the levels of the half of the atoms that lie furthest from the defect. The atoms described are any hydroxyl's O, the nearest metal to any H on metal and, where electrons are trapped, the nearby metal or pair of metals whose spheres gain most s electrons in r²SCAN. Beside an H, those must also match the metals that hold the electrons in our DFT code. If that leaves no O or no metal, the most changed one is added, which is that within 4 Å whose 1s level the defect moves most, up or down. In, Ga and Zn count as bonded to O within 2.65, 2.35 and 2.5 Å, and to H within 2.45, 2.2 and 2.25, and H to O within 1.3.", "film's_making": "The film is modelled by 8 cubic, periodic and stoichiometric cells of 168 atoms, with no surface and no hydrogen of their own. A learned potential cooled each from a melt, at 10 K/ps from 1,900 to 700 K, at no pressure. r²SCAN relaxed the cells to zero pressure, though a cube keeps a shear stress of about 1 GPa, and aged them: it put a vacancy (neutral, and +2) or a proton at each O, or a hydride beside each metal atom, relaxed, undid that and relaxed again, and kept any form that was over 0.04 eV lower with no O–O or metal–metal bond. A wider search can still find lower ones. A sputtered or ALD film isn't made so, and its structure may differ.", "known_errors": "An initial-state shift can have the wrong sign beside a defect: in our first 450 or so defects, r²SCAN's hole added 0.4 to 1.0 eV at a hydroxyl, and took 0.3 to 1.0 eV from a metal with trapped electrons, 0.2 ± 0.1 from a hydride's metal and 0.1 ± 0.2 from an O beside a vacancy. Beside a charged defect that was alone, with no free carriers, the shifts would be roughly 0.2 eV higher for each positive charge and lower for each negative one, which can be 100% of them, and that isn't added. The few drawn atoms leave the zero of the shifts with a hole unsure by about 0.04 eV, or 8% of a shift of 0.5 eV. In five defects' cells, a cutoff of 600 eV or four k-points moved r²SCAN's shifts by at most 0.01 eV, or 2% of their mean size. Between gases, such shifts were within about 5% of those of PySCF with all electrons, though each metal had only two or three gases. No larger cell was tried, and no second code has repeated a film.", "lab_check": "Against hydroxyls' measured O 1s shifts in eight crystalline hydroxides and oxyhydroxides, r²SCAN's were 14% (0.16 eV) off on average, mostly too small, which passes our bar of 25%. LAK's and HSE06's were 12% off. In amorphous InGaZnO₄, ZnGa₂O₄ and ZnAl₂O₄, seven separations of O 1s from a metal's line, less the same in that metal's own oxide, were 92% (0.23 eV) off in r²SCAN, which misses that bar, though the sources themselves scatter by 0.1 to 0.3 eV. The shifts of metal–metal bonds in GaSe and InSe had the right sign and were 33% too small, but are too few for a test. No shift at a vacancy or a hydride was checked.", "series": "XPS shifts: oxygen vacancies in amorphous InGaZnO₄", "cell": {"name": "cell 6, site 131", "atoms_with_no_defect": "In24 Ga24 Zn24 O96", "side_Å": 12.75, "film's_density_g/cm³": 5.84}, "charge": "0", "metals_about_the_vacant_site_in_the_perfect_film": "InGaZn2", "atoms_within_4_Å_of_the_defect_or_described_below,_by_their_numbers_in_this_cell,_xyz_in_Å": "the vacant site: 0.00 0.00 0.00; Zn 66: 0.34 0.61 1.34; Ga 47: 0.34 1.80 -0.72; Zn 59: -1.99 -1.15 0.36; O 120: -1.56 0.03 1.86; O 138: 1.34 -1.15 1.87; O 123: 1.53 -1.47 -1.77; In 5: 2.57 -1.42 0.00; O 74: -2.42 -0.87 -1.44; O 122: 1.81 1.73 -1.91; O 142: -1.42 2.37 -1.52; O 87: -0.26 0.42 -3.16; O 85: 3.20 0.54 0.16; Ga 25: -1.21 -1.08 -2.90; Zn 52: -2.89 1.06 -1.48; O 159: 1.58 1.40 2.74; O 100: 0.41 3.66 -0.37; In 17: 1.83 -0.04 -3.31; Zn 60: -3.25 1.04 1.74; O 99: 1.56 -3.53 0.13; Zn 65: -1.74 -1.44 3.17", "atoms": [{"line": "O 1s of atom 138", "is": "the most changed O within 4 Å", "neighbours_(and_how_many_O_each_metal_has)": "Zn at 2.09 Å (3 O), In at 2.10 Å (6 O), In at 2.25 Å (5 O), In at 2.33 Å (6 O)", "from_the_defect_Å": 2.57, "in_the_perfect_film": "In at 2.05 Å (6 O), In at 2.12 Å (5 O), In at 2.13 Å (6 O)", "moved_from_there_Å": 0.25, "initial-state_shift_in_r²SCAN_eV": 0.3, "of_which_the_change_from_the_perfect_film_eV": 0.58, "shift_with_the_hole_eV": {"r²SCAN": -0.06, "LAK": -0.06, "HSE06": -0.06}}, {"line": "Ga 2p of atom 47", "is": "a metal with a share of the trapped electrons", "neighbours": "O at 1.89, 1.89 and 2.02 Å; nearest metal Zn at 2.38 Å", "from_the_defect_Å": 1.96, "in_the_perfect_film": "O at 1.85, 1.86, 1.92, 1.98 and 2.02 Å; nearest metal Zn at 2.93 Å", "moved_from_there_Å": 0.69, "s_electrons_gained_in_r²SCAN": 0.16, "initial-state_shift_in_r²SCAN_eV": -0.18, "of_which_the_change_from_the_perfect_film_eV": -0.07, "shift_with_the_hole_eV": {"r²SCAN": -0.62, "LAK": -0.67, "HSE06": -0.7}}, {"line": "Zn 2p of atom 66", "is": "a metal with a share of the trapped electrons", "neighbours": "O at 2.02, 2.05 and 2.09 Å; nearest metal Ga at 2.38 Å", "from_the_defect_Å": 1.51, "in_the_perfect_film": "O at 1.96, 1.97, 2.09, 2.14 and 2.38 Å; nearest metal Zn at 2.88 Å", "moved_from_there_Å": 0.86, "s_electrons_gained_in_r²SCAN": 0.11, "initial-state_shift_in_r²SCAN_eV": 0.56, "of_which_the_change_from_the_perfect_film_eV": 0.72, "shift_with_the_hole_eV": {"r²SCAN": -0.01, "LAK": -0.04, "HSE06": -0.05}}], "other_atoms_within_4_Å": {"columns": "the atom (and its neighbours), its distance from the defect in Å, its initial-state shift in r²SCAN, and the change in that from the perfect film, in eV", "rows": ["Zn 59 (3 O, was 4 O) 2.32 1.21 0.75", "O 120 (Zn4) 2.43 0.67 0.56", "O 123 (In2Zn) 2.76 -0.83 0.23", "In 5 (5 O) 2.93 0.08 0.42", "O 74 (GaZn3) 2.95 1.16 0.38", "O 122 (In2Ga2) 3.15 -0.16 0.01", "O 142 (InGa2Zn) 3.15 0.27 -0.18", "O 87 (In2Ga, was InGa2) 3.20 -0.51 -0.23", "O 85 (InGaZn) 3.25 -0.59 0.15", "Ga 25 (4 O) 3.32 -0.04 -0.04", "Zn 52 (4 O) 3.42 0.24 0.01", "O 159 (InGaZn2) 3.45 0.04 0.02", "O 100 (Ga2Zn, was Ga2Zn2) 3.70 -0.49 -0.32", "In 17 (6 O) 3.78 -0.45 0.02", "Zn 60 (4 O) 3.83 0.56 0.26", "O 99 (In3GaZn) 3.86 -0.08 -0.17", "Zn 65 (5 O) 3.89 0.28 0.11"]}, "initial-state_shifts_in_r²SCAN_of_the_cell's_95_O": {"mean_change_from_the_perfect_film_of_the_11_within_4_Å_eV": 0.09, "greatest_eV": {"here": 1.16, "at_the_same_sites_in_the_perfect_film": 0.78}, "number_over_+0.8_eV": {"here": 1, "at_the_same_sites_in_the_perfect_film": 0}}, "mean_seconds_for_one_hole_on_16_vCPUs,_with_the_last_two_starting_from_r²SCAN's_orbitals": {"the start in PBEsol": 203, "r²SCAN": 355, "LAK": 446, "HSE06": 2386}, "run_times": ["r²SCAN ground state, with core levels and field gradients, in VASP, 2 runs (167 to 168 atoms): 497 to 904 s each on 16 vCPUs (AMD EPYC, Intel Xeon).", "single points with a core hole in r²SCAN, then LAK, then HSE06, in VASP, 3 runs (167 atoms): 2,872 to 3,800 s each on 16 vCPUs (AMD EPYC, Intel Xeon).", "LAK ground state, with core levels and field gradients, in VASP (167 atoms): 637 s on 16 vCPUs (Intel Xeon).", "HSE06 ground state, with core levels and field gradients, in VASP (167 atoms): 4,625 s on 16 vCPUs (AMD EPYC)."]}